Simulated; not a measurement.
{"formula": "W2Si", "space_group": "I4/mcm", "property": "relaxed structure and formation energy", "method": {"name": "r²SCAN", "program": "our DFT code", "known_error": "On alloys and other crystals with few anions or none in our tests, it missed measured formation enthalpies by 0.05 eV per atom and volumes by 1.5% on average. Its competing phases and elements may have used one too. Put on one zero, their energies agreed within 0.13 meV per atom in nine of ten, but about one magnetic run in fifty ended in another state."}, "notes": ["A learned potential took the relaxation's first steps, and DFT finished it. No distortion of lower symmetry was looked for, except any that an order of spins or orbitals brings, so the crystal may be unstable against one.", "The values with spin–orbit coupling rest on a further run, with no atom moved. All the others leave it out. In our tests on six compounds, our DFT code and VASP differed by 0.01 eV per atom on average in the coupling's effect on the formation energy.", "The hull is built from a list of measured and predicted phases of these elements, in the same method. Most of those were relaxed by a learned potential and then loosely by DFT, which in a few left the potential's cell as it was.", "In our tests the cohesive energies of 22 transition metals missed by 0.4 eV per atom on average, and a compound carries its elements' errors in proportion.", "The states at the Fermi level are averaged over about 0.1 eV.", "The formation energy is relative to bcc W and diamond Si."], "values": {"formation_energy_eV_per_atom": -0.137, "energy_above_hull_meV_per_atom": 21, "cohesive_energy_eV_per_atom": 7.0, "band_gap_eV": 0.0, "states_at_fermi_level_per_eV_per_atom": 0.54, "unenhanced_sommerfeld_coefficient_mJ_per_K2_per_mol_of_atoms": 1.27, "density_g_per_cm3": 15.2, "volume_Å3_per_atom": 14.41, "magnetic_order": "none", "formation_energy_with_spin_orbit_eV_per_atom": -0.117, "band_gap_with_spin_orbit_eV": 0.0, "states_at_fermi_level_with_spin_orbit_per_eV_per_atom": 0.56, "dimensions_of_bonding": 3, "is_polar": false, "nearest_neighbours_Å": {"Si–Si": 2.45, "W–Si": 2.55}, "neighbours": {"W": "4 Si at 2.55 Å and 11 W at 2.68 to 3.16 Å", "Si": "2 Si at 2.45 Å and 8 W at 2.55 Å"}, "lowest_mixture_of_other_formulas": [{"formula": "W3Si4", "space_group": "I4/mmm", "share_of_atoms": 0.583, "formation_energy_eV_per_atom": -0.27, "structure_is_from": "Alexandria"}, {"formula": "W", "share_of_atoms": 0.417}], "energy_above_that_mixture_meV_per_atom": 21}, "structure": {"cell": {"a": 5.944, "c": 4.895}, "sites": [["W", "8h", 0.1594, 0.6594, 0], ["Si", "4a", 0, 0, 0.25]], "relaxed_in": "r²SCAN", "before_relaxation": {"source": "a calculated one from the Open Quantum Materials Database", "space_group": "I4/mcm", "cell": {"a": 5.978, "c": 4.933}, "sites": [["W", "8h", 0.1592, 0.6592, 0], ["Si", "4a", 0, 0, 0.25]]}}, "notes_on_the_results": {"notes": ["Another structure of this formula, one from OQMD in space group Fddd, lies 21 meV per atom below the crystal. That structure has a formation energy of −0.158 eV per atom and 14.4 Å³ per atom, and is listed with 12 atoms in its primitive cell. On its own mesh of k-points, that structure's gap is zero in r²SCAN.", "No lower state came from starting with parallel spins."]}, "run_times": {"relaxation_and_ground_state": ["The learned potential PET-MAD, first guess at the structure, which DFT may not use (6 atoms): 15 s on 4 vCPUs (AMD EPYC).", "Our DFT code, r²SCAN single point, 5 runs (6 atoms): from 5 s (7×7×7 k-mesh, light settings) to 9 s (10×10×10 k-mesh) on 4 vCPUs (AMD EPYC), summing to 35 s.", "Our DFT code, r²SCAN relaxation (6 atoms, 8×8×8 k-mesh, 7 steps): 10 s on 4 vCPUs (AMD EPYC).", "Our DFT code, r²SCAN single point with band energies (6 atoms, 8×8×8 k-mesh, bands at 248 k-points): 13 s on 4 vCPUs (AMD EPYC).", "Our DFT code, r²SCAN single point with density of states (6 atoms, 6×6×6 k-mesh, 12×12×12 k-mesh for the density of states): 8 s on 4 vCPUs (AMD EPYC).", "Our DFT code, r²SCAN+SOC single point with density of states (6 atoms, 6×6×6 k-mesh, 12×12×12 k-mesh for the density of states): 12 s on 16 vCPUs (AMD EPYC).", "Together these used 8.6 vCPU-minutes."]}}